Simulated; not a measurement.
{"step": "Ru(chd)(CO)2* → Ru(CO)2* + chd*", "abbreviations": {"chd": "1,3-cyclohexadiene, C6H8"}, "face": "Ru(10-11)", "about": "Part of a network of reactions for the thermal atomic layer deposition of Ru on itself. The slab was cut from the crystal at rev-vdW-DF2's lattice (a = 2.711, c = 4.276 Å), and is 6.5 Å thick, with its lowest 50% of atoms held. In rev-vdW-DF2 its surface energy is 10% above that of the lowest face that was tried, (0001). In rev-vdW-DF2's tests of this slab with Cl, CO and an adatom, a finer k-mesh than the energies' moved an energy of adsorption by up to 0.02 eV (1.0%), a wider cell (where the site was the same) by 0.008 eV (0.4%), and more held layers by 0.09 eV (4.8%), where the percentages are of those energies' mean size.", "method": "Plane-wave PAW DFT in our DFT code. rev-vdW-DF2 made the structures and vibrations, from starts that learned potentials proposed, and r²SCAN+rVV10, optB88-vdW and RPBE are single points on those structures. optB88-vdW is close kin to rev-vdW-DF2, so their agreement shows little, and RPBE has no dispersion, so it binds large fragments too weakly. A star marks what is adsorbed. Each fragment is alone in its cell on a clean face, where a film that grows is crowded and rough. Energies are electronic, with no zero-point energy unless they say so. The slab is Ru96, with its lowest 48 atoms held, in a cell of 1.59 nm² by 25 Å, with a dipole correction. Its k-mesh is 2×2 shifted for structures and 2×2 shifted for energies, which are extrapolated from a Gaussian smearing of 0.2 eV. Each energy had a search for lower electronic states. rev-vdW-DF2's also tested for a magnet, and the other methods have spin only where it found one. Wavenumbers are with the slab held still, so by the reduced mass the stretch of a bond to one of its atoms is too low, by up to about half where that atom is much the lighter. Reactants and products are each at their lowest found, and apart, from runs that aren't among those timed here. Atoms count as bonded within 1.22 times the sum of their covalent radii plus 0.1 Å, and hollows of different stacking aren't told apart.", "search": "The learned potential PET-MAD began 32 scans, and refined the lowest, which it also tried at 24 other places. Another learned potential climbed from 32 copies of the lowest tops. DFT tried 1 of the lowest paths, and a lower one may exist. Moves between sites and conformers are taken to be faster than the step. One calculator jumped between all these structures, which is the likely cause of any warning on its trajectory's energy.", "known_errors": ["Against 15 barriers of small molecules on Ru, Rh, Ir and NiAl, derived from measurements (three are those of functionals that match molecular beams, one of them RPBE), the mean absolute error was 0.41 eV (46% of the mean size) in rev-vdW-DF2, 0.50 (55%) in r²SCAN+rVV10, 0.35 (39%) in optB88-vdW and 0.16 (18%) in RPBE. On average rev-vdW-DF2 put the 7 from the gas 0.56 eV (77%) too low, the 5 splittings on the surface 0.29 eV (31%) too low and the 3 recombinations 0.28 eV (22%) too high. In rev-vdW-DF2, 29 differences between them of over 0.2 eV (0.87 on average) were 58% off, and 86% had the right sign. So rev-vdW-DF2 missed our pass mark (0.2 eV and 25%, with differences under 50% off and 85% right in sign). RPBE met it. Trends between faces are barely tested. No measured case had a halogen, a precursor or a large ligand, or was on Mo or a silicide.", "In all 26 whole reactions that were checked against tabulated enthalpies (of metal halides, carbonyls and RuO₄), all four methods put the way from the gaseous precursor to the film too far uphill, by a mean 1.6 to 1.9 eV a molecule (47% to 57% of the mean size). Their spread doesn't show this error, and how it's shared among the steps is unknown.", "A random 162 steps were searched again on PET-MAD alone, about three times as hard and from another seed. In rev-vdW-DF2 its top was over 0.1 eV lower (about 14% of a typical barrier) in 24, and that much higher in 11. Only 10 of the lower ones were converged saddles that lead to the products, and those were at most 0.5 eV lower.", "As a test of the program alone, VASP made r²SCAN+rVV10 single points on the same structures for 1099 steps of smaller fragments without spin. Its barriers differed from our DFT code's by a mean 0.004 eV (0.6% of their mean size), and by at most 0.03."], "outcome": "On the lowest proposed path DFT couldn't converge this step's saddle, so the barrier is only an estimate, which may be too high or too low. The top is no stationary point: DFT relaxed it with its reacting coordinates held where PET-MAD's path was highest, and with springs on any other bond within the adsorbate that was about to part. ", "in_rev-vdW-DF2": {"apart": {"Ru(chd)(CO)2*": "Ru to 4 Ru; C to 3 Ru; O to 1 Ru; C to 2 Ru; O to 2 Ru", "Ru(CO)2*": "Ru to 4 Ru; C to 3 Ru (×2); O to 1 Ru", "chd*": "C to 2 Ru (×2); H to 1 Ru (×2); C to 1 Ru (×2)"}, "at_the_top": {"bonds_to_the_slab_Å": {"Ru1–Ru(s)": [2.44, 2.55, 2.6, 2.79], "C2–Ru(s)": [2.37], "C4–Ru(s)": [2.16], "C6–Ru(s)": [2.27], "C14–Ru(s)": [2.19], "C16–Ru(s)": [1.99, 2.08]}, "own_bonds_Å": {"C2–C4": 1.43, "C4–C6": 1.48, "C6–C8": 1.55, "C8–C11": 1.53, "C2–C14": 1.45, "C11–C14": 1.53, "Ru1–C16": 2.4, "Ru1–O17": 2.35, "C16–O17": 1.23, "Ru1–C18": 1.89, "C18–O19": 1.16}, "bader_charge_e": -0.79, "bader_charges_e": {"Ru1": 0.42, "C2": -0.12, "C4": -0.12, "C6": -0.17, "C8": 0.01, "C11": 0.03, "C14": -0.13, "C16": 0.49, "O17": -1.09, "C18": 0.86, "O19": -1.11}, "work_function_eV": {"clean": 5.2, "with_it": 4.83}, "d_band_centre_of_the_bonded_atoms_when_clean_eV": -1.37, "largest_move_of_a_slab_atom_Å": 0.25, "wavenumbers_cm-1": "31 42 65 74 91 94 122 140 158 174 190 216 247 278 346 367 386 399 403 413 456 491 512 543 705 739 777 789 851 869 896 923 958 1018 1037 1082 1131 1141 1169 1242 1279 1292 1310 1334 1377 1396 1436 1530 1930 2698 2858 2875 2931 2958 2977 3004 3024"}}, "notes": ["Whatever has over nine atoms other than H is in a wider cell than the rest. Each energy is taken against its own cell's clean slab."], "run_times": ["a search for a fragment's poses with the learned potential PET-MAD (115 atoms): 838 s on 16 vCPUs (AMD EPYC).", "a search for a step's saddles with the learned potential PET-MAD (115 atoms): 3,495 s on 16 vCPUs (AMD EPYC).", "rev-vdW-DF2 search for a saddle and its ends in our DFT code, with the learned potential PET-MAD choosing the steps (115 atoms): 15,351 s on 16 vCPUs (AMD EPYC).", "rev-vdW-DF2 relaxation of a slab in our DFT code (96 atoms): 107 s on 16 vCPUs (Intel Xeon).", "rev-vdW-DF2 single point on a slab in our DFT code, with a search for lower electronic states, 3 runs (96 to 115 atoms): 45 to 1,177 s each on 16 vCPUs (AMD EPYC, Intel Xeon).", "r²SCAN+rVV10 single point on a slab in our DFT code, with a search for lower electronic states, 2 runs (96 to 115 atoms): 422 to 566 s each on 16 vCPUs (Intel Xeon).", "optB88-vdW single point on a slab in our DFT code, with a search for lower electronic states, 2 runs (96 to 115 atoms): 58 to 266 s each on 16 vCPUs (AMD EPYC, Intel Xeon).", "RPBE single point on a slab in our DFT code, with a search for lower electronic states, 2 runs (96 to 115 atoms): 39 to 47 s each on 16 vCPUs (AMD EPYC, Intel Xeon).", "searches for saddles and their ends with a learned potential, and not DFT (115 atoms): 49 s on one shared H100.", "rev-vdW-DF2 force constants of an adsorbate by finite differences in our DFT code, 4 runs (115 atoms): 742 to 3,480 s each on 16 vCPUs (AMD EPYC, Intel Xeon)."]}